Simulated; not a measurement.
{"material": "AlN, stress-free", "wanted": "its permittivity, stiffness and piezoelectric constants", "series": ["Wurtzites, in a cell of 48 formula units, stress-free: the host changes"], "method": "Plane-wave PAW DFT in our DFT code, at 0 K, in a neutral periodic cell of 48 formula units, Al48N48, with a smooth cutoff centred at 570 eV (510 in HSE06). Structures were searched with the learned potential PET-MAD, and relaxed on the forces of r²SCAN+rVV10. The cell's a and c are relaxed, and it keeps its hexagonal shape. Values in r²SCAN, PBEsol, LDA and HSE06 are each relaxed again in that functional, on its own lattice. Gaps are between the last filled and the first empty level on four k-points that include Γ, after a search for lower electronic states. Optical permittivities and Born charges are by perturbation theory, on k-points that our DFT code refines. The ions' harmonic response, the stiffness and the Berry phases are by finite differences on the k-point (¼, ¼, ¼), and in HSE06 on those four points.", "definitions": "Permittivities are relative and at fixed strain, stiffnesses are at fixed field, and piezoelectric constants are the proper ones. All are those of one domain, with no part from moving walls, hopping defects or a change of phase. Axis 3 is c, from a cation to the anion that it bonds along c, and the tensors are averaged about it. d33f = e33/C33 and e31f = e31 − e33·C13/C33 are a clamped film's, kt² = e33²/(e33² + ε₀·ε33·C33), and the sound speed is the longitudinal one at open circuit. The effective polar frequency is that at which one vibration with all the Born charges' strength would give the ions' part of the permittivity. The shifts are means along axis 3, for a field or a strain along it, and linearity is tested only there. Coordinations are Hoppe's effective ones.", "known_errors": ["Mean errors of r²SCAN+rVV10 against measurements at room temperature, with marks that were set beforehand: undoped wurtzites' stiffness, 5% on 15 values (mark 10%); undoped wurtzites' piezoelectric constants, 17% on 6 values (mark 20%); undoped wurtzites' static permittivity, 8% on 5 values (mark 15%); AlScN's stiffness, 5% on 14 values (mark 10%) and 8% on 6 changes with doping (mark 50%); AlScN's piezoelectric constants e, 10% on 11 values (mark 20%) and 22% on 2 changes with doping (mark 50%); AlScN's piezoelectric constants d, 13% on 7 values (mark 30%); d33 in wurtzite alloys other than AlScN, 57% on 4 values (mark 30%), which misses; their gain in d33, 37% on 6 changes with doping (mark 50%); AlN alloys' coupling, 36% on 7 values (mark 30%) and 65% on 2 changes with doping (mark 50%), which misses; AlN alloys' sound speed, 6% on 5 values (mark 7%) and 20% on 3 changes with doping (mark 50%); AlN alloys' static permittivity, 19% on 8 values (mark 20%); wurtzites' optical permittivity, 12% on 11 values (mark 10%) and 37% on 5 changes with doping (mark 50%), which misses.", "For AlN and its alloys alone, the sizes were off by these amounts: static permittivity −35 to +15% (9 values); constants e −13 to +24% (14 values); constants d −22 to +28% (9 values); coupling −4 to +94% (7 values); stiffness −16 to +14% (19 values); optical permittivity −6 to −3% (3 values).", "Most alloys' measured values are films' or resonators', and laboratories differ by up to about half, so that error may not all be the method's. Strained films, GaN's piezoelectric constants and hosts other than AlN, GaN and ZnO weren't checked against measurements.", "Against denser k-meshes, in three alloys, the semilocal permittivities, stiffnesses and e33 moved by 0.2% at most, and the shears' e by under 2%.", "In 8 polar cells VASP, along our DFT code's patterns of shifts, differed on average by 12.6% in the ions' part of ε33, 1.2% in e33 and 0.3% in C33.", "In 12 nitride alloys, the standard deviation between two or three quasi-random arrangements was 0 to 8% in e33, 1 to 12% in d33f and 0 to 5% in ε33."], "phases": {"wurtzite": {"static_permittivity_33": {"r²SCAN+rVV10": 9.15, "r²SCAN": 9.17, "PBEsol": 9.79, "LDA": 9.53, "HSE06": 9.15}, "static_permittivity_11": {"r²SCAN+rVV10": 7.74, "r²SCAN": 7.76, "PBEsol": 8.24, "LDA": 8.05, "HSE06": 7.72}, "optical_permittivity_33": {"r²SCAN+rVV10": 4.38, "r²SCAN": 4.37, "PBEsol": 4.77, "LDA": 4.67, "HSE06": 4.31}, "optical_permittivity_11": {"r²SCAN+rVV10": 4.19, "r²SCAN": 4.17, "PBEsol": 4.54, "LDA": 4.44, "HSE06": 4.13}, "e33_C_per_m2": {"r²SCAN+rVV10": 1.51, "r²SCAN": 1.46, "PBEsol": 1.59, "LDA": 1.64, "HSE06": 1.53}, "e31_C_per_m2": {"r²SCAN+rVV10": -0.6, "r²SCAN": -0.58, "PBEsol": -0.64, "LDA": -0.67, "HSE06": -0.61}, "e15_C_per_m2": {"r²SCAN+rVV10": -0.32, "r²SCAN": -0.3, "PBEsol": -0.34, "LDA": -0.36, "HSE06": -0.32}, "d33_pm_per_V": {"r²SCAN+rVV10": 5.1, "r²SCAN": 4.9, "PBEsol": 6.0, "LDA": 5.9, "HSE06": 5.3}, "d31_pm_per_V": {"r²SCAN+rVV10": -2.1, "r²SCAN": -2.0, "PBEsol": -2.5, "LDA": -2.5, "HSE06": -2.2}, "d15_pm_per_V": {"r²SCAN+rVV10": -2.6, "r²SCAN": -2.4, "PBEsol": -3.1, "LDA": -3.1, "HSE06": -2.6}, "d33f_pm_per_V": {"r²SCAN+rVV10": 3.92, "r²SCAN": 3.81, "PBEsol": 4.48, "LDA": 4.43, "HSE06": 4.02}, "e31f_C_per_m2": {"r²SCAN+rVV10": -1.02, "r²SCAN": -0.98, "PBEsol": -1.12, "LDA": -1.16, "HSE06": -1.04}, "thickness_coupling_kt2_percent": {"r²SCAN+rVV10": 6.8, "r²SCAN": 6.4, "PBEsol": 7.6, "LDA": 7.9, "HSE06": 7.1}, "C33_GPa": {"r²SCAN+rVV10": 384, "r²SCAN": 384, "PBEsol": 354, "LDA": 371, "HSE06": 381}, "C11_GPa": {"r²SCAN+rVV10": 408, "r²SCAN": 407, "PBEsol": 378, "LDA": 396, "HSE06": 407}, "C12_GPa": {"r²SCAN+rVV10": 140, "r²SCAN": 138, "PBEsol": 136, "LDA": 144, "HSE06": 141}, "C13_GPa": {"r²SCAN+rVV10": 107, "r²SCAN": 105, "PBEsol": 107, "LDA": 112, "HSE06": 109}, "C44_GPa": {"r²SCAN+rVV10": 123, "r²SCAN": 123, "PBEsol": 111, "LDA": 116, "HSE06": 123}, "sound_speed_along_c_km_per_s": {"r²SCAN+rVV10": 11.21, "r²SCAN": 11.2, "PBEsol": 10.84, "LDA": 10.99, "HSE06": 11.17}, "gap_eV": {"r²SCAN+rVV10": 4.89, "r²SCAN": 4.9, "PBEsol": 4.11, "LDA": 4.42, "HSE06": 5.62}, "lattice_constants_A": {"r²SCAN+rVV10": [3.104, 4.973], "r²SCAN": [3.107, 4.979], "PBEsol": [3.113, 4.983], "LDA": [3.088, 4.945], "HSE06": [3.105, 4.968]}, "what_explains_them_in_r²SCAN+rVV10": {"c_over_a": 1.602, "mean_u": 0.3817, "least_and_most_buckling_of_a_column_A": [0.59, 0.59], "volume_per_cation_site_A3": 20.74, "density_g_per_cm3": 3.281, "by_element": {"Al": {"coordination": 4.0, "bond_A": 1.889, "bader_charge_e": 2.5, "born_charge_11_33_e": [2.53, 2.68], "shift_against_N_pm_per_MV_per_cm": 0.2, "shift_against_N_pm_per_percent_of_strain": 0.94}, "N": {"coordination": 4.0, "bond_A": 1.889, "bader_charge_e": -2.5, "born_charge_11_33_e": [-2.53, -2.68]}}, "effective_polar_frequency_11_33_per_cm": [680, 623], "ions'_part_of_the_permittivity_33": {"linear": 4.77, "between fields of ±1 MV/cm": 4.76}, "with_the_ions_clamped": {"e33_C_per_m2": -0.43, "C33_GPa": 474}, "ions'_part_of_e33_C_per_m2": {"linear": 1.94, "between strains of ±0.5%": 1.94}}}}, "r²SCAN+rVV10_structure_of_the_wurtzite_phase": {"cell_A": [[9.311, 0.0, 0.0], [0.0, 10.752, 0.0], [0.0, 0.0, 9.946]], "fractional_positions": {"Al": "0.0000 0.0000 0.0000; 0.1667 0.2500 0.0000; 0.0000 0.1667 0.2500; 0.1667 0.4167 0.2500; 0.0000 0.0000 0.5000; 0.1667 0.2500 0.5000; 0.0000 0.1667 0.7500; 0.1667 0.4167 0.7500; 0.0000 0.5000 0.0000; 0.1667 0.7500 0.0000; 0.0000 0.6667 0.2500; 0.1667 0.9167 0.2500; 0.0000 0.5000 0.5000; 0.1667 0.7500 0.5000; 0.0000 0.6667 0.7500; 0.1667 0.9167 0.7500; 0.3333 0.0000 0.0000; 0.5000 0.2500 0.0000; 0.3333 0.1667 0.2500; 0.5000 0.4167 0.2500; 0.3333 0.0000 0.5000; 0.5000 0.2500 0.5000; 0.3333 0.1667 0.7500; 0.5000 0.4167 0.7500; 0.3333 0.5000 0.0000; 0.5000 0.7500 0.0000; 0.3333 0.6667 0.2500; 0.5000 0.9167 0.2500; 0.3333 0.5000 0.5000; 0.5000 0.7500 0.5000; 0.3333 0.6667 0.7500; 0.5000 0.9167 0.7500; 0.6667 0.0000 0.0000; 0.8333 0.2500 0.0000; 0.6667 0.1667 0.2500; 0.8333 0.4167 0.2500; 0.6667 0.0000 0.5000; 0.8333 0.2500 0.5000; 0.6667 0.1667 0.7500; 0.8333 0.4167 0.7500; 0.6667 0.5000 0.0000; 0.8333 0.7500 0.0000; 0.6667 0.6667 0.2500; 0.8333 0.9167 0.2500; 0.6667 0.5000 0.5000; 0.8333 0.7500 0.5000; 0.6667 0.6667 0.7500; 0.8333 0.9167 0.7500", "N": "0.0000 0.0000 0.1908; 0.1667 0.2500 0.1908; 0.0000 0.1667 0.4408; 0.1667 0.4167 0.4408; 0.0000 0.0000 0.6908; 0.1667 0.2500 0.6908; 0.0000 0.1667 0.9408; 0.1667 0.4167 0.9408; 0.0000 0.5000 0.1908; 0.1667 0.7500 0.1908; 0.0000 0.6667 0.4408; 0.1667 0.9167 0.4408; 0.0000 0.5000 0.6908; 0.1667 0.7500 0.6908; 0.0000 0.6667 0.9408; 0.1667 0.9167 0.9408; 0.3333 0.0000 0.1908; 0.5000 0.2500 0.1908; 0.3333 0.1667 0.4408; 0.5000 0.4167 0.4408; 0.3333 0.0000 0.6908; 0.5000 0.2500 0.6908; 0.3333 0.1667 0.9408; 0.5000 0.4167 0.9408; 0.3333 0.5000 0.1908; 0.5000 0.7500 0.1908; 0.3333 0.6667 0.4408; 0.5000 0.9167 0.4408; 0.3333 0.5000 0.6908; 0.5000 0.7500 0.6908; 0.3333 0.6667 0.9408; 0.5000 0.9167 0.9408; 0.6667 0.0000 0.1908; 0.8333 0.2500 0.1908; 0.6667 0.1667 0.4408; 0.8333 0.4167 0.4408; 0.6667 0.0000 0.6908; 0.8333 0.2500 0.6908; 0.6667 0.1667 0.9408; 0.8333 0.4167 0.9408; 0.6667 0.5000 0.1908; 0.8333 0.7500 0.1908; 0.6667 0.6667 0.4408; 0.8333 0.9167 0.4408; 0.6667 0.5000 0.6908; 0.8333 0.7500 0.6908; 0.6667 0.6667 0.9408; 0.8333 0.9167 0.9408"}}, "run_times": ["one phase's search with PET-MAD, and its r²SCAN+rVV10 relaxations in our DFT code (96 atoms): 56 s on 4 vCPUs (AMD EPYC).", "r²SCAN+rVV10 relaxations and responses to fields and strains, for 1 phase, in our DFT code (96 atoms): 50 s on one H200.", "the phases relaxed again in r²SCAN, in our DFT code, with steps from PET-MAD (96 atoms): 47 s on 4 vCPUs (AMD EPYC).", "r²SCAN relaxations and responses to fields and strains, for 1 phase, in our DFT code (96 atoms): 31 s on one H200.", "the phases relaxed again in PBEsol, in our DFT code, with steps from PET-MAD (96 atoms): 33 s on 4 vCPUs (AMD EPYC).", "PBEsol relaxations and responses to fields and strains, for 1 phase, in our DFT code (96 atoms): 32 s on one H200.", "the phases relaxed again in LDA, in our DFT code, with steps from PET-MAD (96 atoms): 26 s on 4 vCPUs (AMD EPYC).", "LDA relaxations and responses to fields and strains, for 1 phase, in our DFT code (96 atoms): 23 s on one H100.", "HSE06 relaxations and responses to fields and strains, for 1 phase, in our DFT code (96 atoms): 89 s on one H100."]}